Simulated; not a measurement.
{"formula": "La2O2(O2)", "space_group": "Immm", "property": "spin–orbit splittings at the band edges", "method": {"name": "r²SCAN with spin–orbit coupling", "program": "dft", "known_error": "In our tests on 11 semiconductors with no atom heavier than tellurium, r²SCAN's split-off energies were typically 5% under the measured ones (in Carrier and Wei, arXiv:cond-mat/0403409), while its gaps are usually too narrow, and its spin splittings have had only one test against measurement (Sakano et al., arXiv:1205.3005)."}, "notes": ["The bands, and so the gap, were made self-consistent with spin–orbit coupling, with no atom moved.", "The crystal has an inversion, which with time reversal keeps every level twofold, so no band's spins are split.", "Coordinates of k are in the reciprocal axes of the conventional cell.", "The remaining notes are on the crystal's structure and ground state.", "The gap in r²SCAN is typically 20 to 30% too narrow, by our tests."], "values": {"r²SCAN_gap_without_the_coupling_eV": 3.4, "r²SCAN_gap_with_the_coupling_eV": 3.41, "valence_top_at": "zone-boundary point k = (0, 0, 1)", "conduction_bottom_at": "zone-boundary point k = (0, 0, 1)", "valence_spin_splitting_meV": 0, "valence_spin_splitting_coefficient_α_eV_Å": 0, "conduction_spin_splitting_meV": 0, "conduction_spin_splitting_coefficient_α_eV_Å": 0}, "structure": {"cell": {"a": 3.738, "b": 4.418, "c": 12.002}, "sites": [["La", "4i", 0, 0, 0.3513], ["O", "4g", 0, 0.331, 0], ["O", "4j", 0.5, 0, 0.2301]], "relaxed_in": "r²SCAN", "starting_structure": "a calculated one from the Alexandria database"}, "ground_state": {"method": "r²SCAN", "program": "dft", "energy_above_hull_meV_per_atom": 78, "magnetic_order": "none"}, "notes_on_the_results": {"notes": ["Without the coupling, neither edge is a threefold level that lies clear of the other bands, so no split-off energy is given.", "The remaining notes are on the crystal's structure and ground state.", "The crystal lies 78 meV per atom above another structure of this formula, one built by analogy with a form of NdO₂, in space group C2/m."]}, "run_times": {"this_property": ["r²SCAN+SOC single point with band energies (6 atoms, 120 k-points, with a search for the band edges over many further k-points): 14 s on 16 vCPUs (AMD EPYC)."]}}